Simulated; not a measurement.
{"formula": "Ca2AuSn", "space_group": "Amm2", "property": "relaxed structure and formation energy", "method": {"name": "r²SCAN", "program": "dft", "known_error": "On alloys and other crystals with few anions or none in our tests, it missed measured formation enthalpies by 0.05 eV per atom and volumes by 1.5% on average. Its competing phases and elements may have used any of our builds. Put on one zero, their energies agreed within 0.13 meV per atom in nine of ten, but about one magnetic run in fifty ended in another state."}, "notes": ["A learned potential took the relaxation's first steps, and DFT finished it. No distortion of lower symmetry was looked for, except any that an order of spins or orbitals brings, so the crystal may be unstable against one.", "The values with spin–orbit coupling rest on a further run, with no atom moved. All the others leave it out.", "The hull is built from a list of measured and predicted phases of these elements, in the same method. Most of those were relaxed by a learned potential and then loosely by DFT, which in a few left the potential's cell as it was.", "In our tests the cohesive energies of 22 transition metals missed by 0.4 eV per atom on average, and a compound carries its elements' errors in proportion.", "The states at the Fermi level are averaged over about 0.1 eV.", "A label such as Ca1 counts that element's sites, in the structure's order.", "The formation energy is relative to fcc Ca, fcc Au and grey Sn.", "r²SCAN puts grey tin, the reference for Sn, about 0.1 eV per atom too far below white tin, the metal (against the real difference in Mehl et al., arXiv:2010.07168). So a metal's formation energy can be about 0.1 eV too high for each Sn atom, as our fit to measured intermetallics also finds, with a wide scatter. That changes its energy above the hull only where elemental Sn is a competing phase."], "values": {"formation_energy_eV_per_atom": -0.747, "energy_above_hull_meV_per_atom": 59, "cohesive_energy_eV_per_atom": 3.46, "band_gap_eV": 0.0, "states_at_fermi_level_per_eV_per_atom": 0.35, "unenhanced_sommerfeld_coefficient_mJ_per_K2_per_mol_of_atoms": 0.82, "density_g_per_cm3": 6.07, "volume_Å3_per_atom": 27.08, "magnetic_order": "none", "formation_energy_with_spin_orbit_eV_per_atom": -0.751, "band_gap_with_spin_orbit_eV": 0.0, "states_at_fermi_level_with_spin_orbit_per_eV_per_atom": 0.36, "dimensions_of_bonding": 3, "is_polar": true, "nearest_neighbours_Å": {"Au–Sn": 3.01, "Ca–Au": 3.17, "Ca–Sn": 3.19}, "neighbours": {"Ca1": "4 Sn at 3.19 Å, 3 Au (1 at 3.20 and 2 at 3.28 Å) and 6 Ca (2 at 3.84 and 4 at 3.92 Å)", "Ca2": "4 Au at 3.17 Å, 3 Sn (2 at 3.23 and 1 at 3.27 Å) and 6 Ca (2 at 3.84 and 4 at 3.92 Å)", "Au": "2 Sn at 3.01 Å and 7 Ca (4 at 3.17, 1 at 3.20 and 2 at 3.28 Å)", "Sn": "2 Au at 3.01 Å and 7 Ca (4 at 3.19, 2 at 3.23 and 1 at 3.27 Å)"}, "shortest_distances_of_other_pairs_Å": {"Au–Au": 3.84, "Sn–Sn": 3.84}, "lowest_mixture_of_other_formulas": [{"formula": "Ca3Au3Sn", "space_group": "Pnma", "share_of_atoms": 0.583, "formation_energy_eV_per_atom": -0.839, "structure_is_by_analogy": true}, {"formula": "Ca2Sn", "space_group": "Pnma", "share_of_atoms": 0.25, "formation_energy_eV_per_atom": -0.766, "structure_is_from": "the Materials Project"}, {"formula": "CaSn", "space_group": "Cmcm", "share_of_atoms": 0.167, "formation_energy_eV_per_atom": -0.75, "structure_is_from": "the Materials Project"}], "energy_above_that_mixture_meV_per_atom": 59}, "structure": {"cell": {"a": 4.806, "b": 3.844, "c": 11.728}, "sites": [["Ca", "2a", 0, 0, 0], ["Ca", "2b", 0.5, 0, 0.2935], ["Au", "2a", 0, 0, 0.727], ["Sn", "2b", 0.5, 0, 0.5721]], "relaxed_in": "r²SCAN", "before_relaxation": {"source": "a calculated one from the Open Quantum Materials Database", "space_group": "Amm2", "cell": {"a": 4.749, "b": 3.891, "c": 11.681}, "sites": [["Ca", "2a", 0, 0, 0], ["Ca", "2b", 0.5, 0, 0.2947], ["Au", "2a", 0, 0, 0.7283], ["Sn", "2b", 0.5, 0, 0.573]]}}, "notes_on_the_results": {"notes": ["Another structure of this formula, one from Alexandria in space group P4/mmm, lies 23 meV per atom below the crystal. That structure has a formation energy of −0.770 eV per atom and 25.6 Å³ per atom, and is listed with 4 atoms in its primitive cell. On its own mesh of k-points, that structure's gap is zero in r²SCAN.", "No lower state came from starting with parallel or opposed spins."]}, "run_times": {"relaxation_and_ground_state": ["The learned potential PET-MAD, first guess at the structure, which DFT may not use (4 atoms): 14 s on 4 vCPUs (AMD EPYC).", "r²SCAN single point, 8 runs: from 6 s (4 atoms, 320 k-points, light settings) to 42 s (8 atoms, 160 k-points, spin-polarised, light settings) on 4 vCPUs (Intel Xeon), summing to 2.7 min.", "r²SCAN single point, 2 runs (8 atoms, 192 k-points, spin-polarised, light settings): 15 to 24 s each on 16 vCPUs (Intel Xeon).", "r²SCAN relaxation (4 atoms, 320 k-points, 5 steps): 24 s on 4 vCPUs (Intel Xeon).", "r²SCAN relaxation (4 atoms, 1,920 k-points, 9 steps): 62 s on 16 vCPUs (Intel Xeon).", "r²SCAN single point with band energies (4 atoms, 420 k-points, bands at 318 k-points): 31 s on 4 vCPUs (Intel Xeon).", "r²SCAN single point with density of states (4 atoms, 1,296 k-points): 25 s on 4 vCPUs (Intel Xeon).", "r²SCAN+SOC single point with density of states (4 atoms, 1,296 k-points): 40 s on 16 vCPUs (Intel Xeon).", "Together these used 55 vCPU-minutes."]}}